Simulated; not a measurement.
{"formula": "HfZrC", "space_group": "C2/m", "property": "electric field gradients and quadrupole couplings", "method": {"name": "r²SCAN", "program": "dft", "known_error": "In our tests on 74 crystals, 83 quadrupole couplings of various elements lay typically 10% from the measured ones, and within 25% four times in five, though small ones can be far off."}, "notes": ["The gradients are for atoms at rest. Vzz is the tensor's principal value of largest size. A coupling is the size of eQVzz/h, for the isotope's tabulated quadrupole moment Q (Stone, IAEA, INDC(NDS)-0833, 2021).", "Spin–orbit coupling is left out, which can move the gradients at and beside Hf. In our tests it moved some heavy elements' by next to nothing, and Bi's in Bi₂Se₃ by over half."], "caution": "Some of these results are doubtful; see the notes after them.", "values": {"sites": {"Hf": {"Vzz_1e21_V_per_m2": 3.21, "asymmetry": 0.92, "Vzz_axis": "along a", "isotope": "177Hf", "quadrupole_coupling_size_MHz": 262, "highest_NQR_line_MHz": 50.9}, "Zr": {"Vzz_1e21_V_per_m2": 2.35, "asymmetry": 0.59, "isotope": "91Zr", "quadrupole_coupling_size_MHz": 10.0, "highest_NQR_line_MHz": 2.84}, "C": {"Vzz_1e21_V_per_m2": 0.22, "asymmetry": 0.12}}}, "structure": {"cell": {"a": 12.069, "b": 3.295, "c": 5.744, "beta": 116.97}, "sites": [["Hf", "4i", 0.1339, 0, 0.473], ["Zr", "4i", 0.3686, 0, 0.0307], ["C", "4i", 0.2508, 0, 0.2547]], "relaxed_in": "r²SCAN", "starting_structure": "a calculated one from the Alexandria database"}, "ground_state": {"method": "r²SCAN", "program": "dft", "energy_above_hull_meV_per_atom": 58, "magnetic_order": "none"}, "notes_on_the_results": {"notes": ["At Zr and C, a coarser mesh of k-points may change the gradient by up to a quarter, or by 0.04 × 10²¹ V/m² where it is small.", "Where the asymmetry is near 1, Vzz's sign and axis say little."]}, "run_times": {"this_property": ["r²SCAN single point with electric field gradients, 2 runs (6 atoms): 12 s (1,920 k-points) and 27 s (4,096 k-points) on 16 vCPUs (AMD EPYC)."]}}